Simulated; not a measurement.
{"material": "amorphous Hf₀.₉Si₀.₁O₁.₄₅N₀.₃₆ on 4H-SiC", "family": "amorphous insulators on GaN and silicon carbide", "design": {"channel": "4H-SiC", "host": "Hf", "guest": "Si", "share": 0.1, "nitrogen": 0.2}, "what": "one cell of amorphous Hf₀.₉Si₀.₁O₁.₄₅N₀.₃₆", "formula": "Hf34N14O55Si4", "method": "Quenched from the melt with the learned potential PET-MAD, which also gave the vibrations, and relaxed with its cell in r²SCAN (our DFT code). The gap with vibrations is from one snapshot, so its difference from the gap at rest is noisy. A gap is at Γ. It passes over one filled level for every 20 anions, and up to as many empty ones that are spread over fewer than ten atoms. The optical permittivity is from r²SCAN in VASP.", "check_against_measurements": {"summary": "Barriers for holes were compared with 18 photoemission values from three groups, mostly of simple oxides on GaN. A change of insulator within one group's values was 0.63 eV off, against 1.03 eV for predicting no change, but among the metal oxides alone it was hardly better than predicting no change. Barriers for electrons failed the same check (1.6 eV off, no better than no change), and oxynitrides, the interface's own dipole and the other properties are unchecked.", "properties": {"barrier for holes": {"bar": "missed, with an error in a change of 0.63 eV, where 0.5 was allowed and predicting no change gives 1.03", "least_change_taken_as_resolved": "0.65 eV"}}, "failed": {"barrier for electrons": "an error in a change of 1.63 eV, against a bar of 0.50 and 1.60 for predicting no change"}}, "known_limit": "Against 12 measured cases on GaN and SiC, ten of this method's conduction edges were within about 0.8 eV, as often high as low. MgO's was about 3 eV too low, and that of an oxide of Al and Ti 1.5 eV too high. So a change in the barrier for electrons between insulators was no better than predicting none.", "caveats": ["By our own rule, a cell is partly crystallised if its cations' strongest Bragg peak is over half a perfect crystal's. Glassy ones have 0.15 to 0.4 of it, and some lie between.", "The hybrid's gaps of these glasses can miss those of real films by about 2 eV either way. Silica's is 9.9 eV against a measured 8.9 (Afanas'ev and Stesmans, 2000), and MgO's barriers on GaN are 2.3 eV for holes and 0.1 for electrons, against a measured 1.2 and 2.8 (Supardan and colleagues, 2019)."], "quench_ps": 14.4, "partly_crystallised": false, "density_g_cm3": 8.694, "optical_permittivity_zz": 4.514, "gap_ev": {"r2scan": 3.566, "hse06": 4.465, "dielectric_dependent_pbe0": 4.983, "dielectric_dependent_pbe0_with_vibrations": 4.859}, "cations": {"Hf": {"anions_around": 6.176, "median_bond_angstrom": 2.118}, "Si": {"anions_around": 4.0, "median_bond_angstrom": 1.672}}, "largest_force_left_ev_angstrom": 0.032, "structure_from_learned_potential": {"lattice_angstrom": [[11.153, 0.0, 0.0], [0.0, 11.153, 0.0], [0.0, 0.0, 11.153]], "sites_fractional": [["O", 0.0176, 0.9137, 0.8535], ["O", 0.0834, 0.1453, 0.966], ["O", 0.9107, 0.5894, 0.6811], ["O", 0.8235, 0.7165, 0.085], ["N", 0.7276, 0.5459, 0.2555], ["O", 0.9052, 0.2681, 0.4445], ["Hf", 0.2767, 0.4197, 0.4016], ["Hf", 0.4127, 0.7034, 0.23], ["Hf", 0.5696, 0.0394, 0.5693], ["Hf", 0.954, 0.496, 0.8314], ["Hf", 0.8971, 0.738, 0.5694], ["Hf", 0.0884, 0.6588, 0.3376], ["Hf", 0.5668, 0.4487, 0.3045], ["N", 0.3016, 0.736, 0.8145], ["O", 0.3624, 0.661, 0.0457], ["O", 0.9383, 0.0454, 0.4183], ["Hf", 0.4366, 0.1415, 0.2563], ["O", 0.5675, 0.2848, 0.2378], ["O", 0.4645, 0.425, 0.4548], ["Hf", 0.7509, 0.2323, 0.8172], ["O", 0.5828, 0.4527, 0.0367], ["O", 0.0176, 0.8371, 0.1329], ["Si", 0.9676, 0.7109, 0.0695], ["Hf", 0.0909, 0.9479, 0.5102], ["O", 0.4442, 0.0639, 0.4204], ["O", 0.7483, 0.2778, 0.6379], ["N", 0.2687, 0.8899, 0.492], ["O", 0.9305, 0.3607, 0.2224], ["N", 0.9533, 0.5666, 0.445], ["Si", 0.3441, 0.7793, 0.9546], ["Hf", 0.0384, 0.1887, 0.335], ["Hf", 0.6022, 0.9072, 0.0702], ["O", 0.4629, 0.8608, 0.9713], ["Hf", 0.22, 0.9093, 0.1808], ["O", 0.1811, 0.489, 0.2619], ["N", 0.5047, 0.8676, 0.516], ["N", 0.9919, 0.8102, 0.4028], ["O", 0.6952, 0.091, 0.4625], ["Hf", 0.0738, 0.5315, 0.5866], ["O", 0.4973, 0.2086, 0.6126], ["O", 0.7632, 0.2675, 0.0207], ["N", 0.5744, 0.2505, 0.856], ["Si", 0.3957, 0.9189, 0.4148], ["Hf", 0.8439, 0.131, 0.5516], ["O", 0.2451, 0.193, 0.7128], ["O", 0.1066, 0.2513, 0.1683], ["O", 0.7826, 0.4151, 0.8327], ["O", 0.2169, 0.4028, 0.0219], ["Hf", 0.3145, 0.5534, 0.7288], ["O", 0.5677, 0.7804, 0.725], ["O", 0.2272, 0.7354, 0.2409], ["Hf", 0.6969, 0.7226, 0.3109], ["O", 0.3862, 0.6661, 0.6061], ["O", 0.5911, 0.513, 0.659], ["Hf", 0.5586, 0.6927, 0.5635], ["N", 0.9985, 0.1254, 0.6887], ["O", 0.3026, 0.1097, 0.9069], ["O", 0.8553, 0.1055, 0.9035], ["O", 0.3286, 0.2728, 0.3126], ["N", 0.398, 0.8896, 0.2648], ["O", 0.7023, 0.8886, 0.911], ["Hf", 0.9268, 0.9317, 0.2695], ["N", 0.562, 0.0752, 0.1153], ["O", 0.1376, 0.5632, 0.7689], ["O", 0.0057, 0.6082, 0.1723], ["O", 0.9173, 0.9215, 0.6091], ["O", 0.7294, 0.7187, 0.4927], ["Hf", 0.3829, 0.4697, 0.0334], ["Hf", 0.5956, 0.3548, 0.5727], ["Hf", 0.0721, 0.4383, 0.1307], ["Hf", 0.9301, 0.2073, 0.0501], ["N", 0.6622, 0.6391, 0.8931], ["O", 0.9175, 0.1055, 0.1959], ["Hf", 0.2399, 0.2102, 0.0462], ["Hf", 0.4164, 0.1676, 0.7804], ["O", 0.7537, 0.883, 0.2488], ["Hf", 0.1119, 0.7566, 0.81], ["O", 0.0166, 0.3847, 0.6901], ["Hf", 0.8559, 0.4369, 0.3643], ["O", 0.7229, 0.0602, 0.6984], ["O", 0.2474, 0.4245, 0.6069], ["O", 0.6929, 0.3924, 0.4317], ["Hf", 0.118, 0.2561, 0.6083], ["O", 0.1101, 0.0006, 0.2877], ["O", 0.0759, 0.7345, 0.6303], ["Hf", 0.6857, 0.6069, 0.074], ["O", 0.2956, 0.0804, 0.1565], ["N", 0.4155, 0.4743, 0.8525], ["O", 0.2292, 0.8566, 0.0047], ["O", 0.1988, 0.5923, 0.4615], ["O", 0.1912, 0.9271, 0.7074], ["O", 0.5307, 0.6587, 0.3759], ["O", 0.4081, 0.2858, 0.0594], ["Hf", 0.5914, 0.2427, 0.0538], ["O", 0.9797, 0.3804, 0.9778], ["O", 0.4184, 0.5135, 0.2198], ["O", 0.116, 0.3445, 0.4415], ["Hf", 0.1279, 0.065, 0.8088], ["Hf", 0.6027, 0.476, 0.8426], ["Hf", 0.3528, 0.8512, 0.6578], ["N", 0.0064, 0.6581, 0.9335], ["N", 0.5829, 0.7329, 0.1535], ["O", 0.4451, 0.005, 0.7172], ["Si", 0.6768, 0.7699, 0.8214], ["O", 0.7984, 0.788, 0.7394], ["O", 0.1396, 0.1252, 0.4787], ["Hf", 0.858, 0.9611, 0.7841]]}, "structure_after_r2scan": {"lattice_angstrom": [[11.342, -0.084, -0.065], [-0.084, 10.895, -0.132], [-0.065, -0.132, 11.22]], "sites_fractional": [["O", 0.0186, 0.9151, 0.8583], ["O", 0.0891, 0.1409, 0.9766], ["O", 0.9211, 0.5807, 0.6687], ["O", 0.8294, 0.7128, 0.0672], ["N", 0.7205, 0.5536, 0.2532], ["O", 0.8956, 0.2688, 0.4316], ["Hf", 0.2773, 0.414, 0.4019], ["Hf", 0.4126, 0.71, 0.231], ["Hf", 0.567, 0.0401, 0.581], ["Hf", 0.9574, 0.49, 0.8256], ["Hf", 0.8956, 0.7329, 0.5642], ["Hf", 0.0924, 0.6583, 0.3409], ["Hf", 0.5597, 0.4535, 0.3056], ["N", 0.3069, 0.7187, 0.8166], ["O", 0.367, 0.663, 0.0483], ["O", 0.9424, 0.047, 0.4155], ["Hf", 0.4365, 0.1255, 0.2606], ["O", 0.5603, 0.2839, 0.2414], ["O", 0.4636, 0.4269, 0.4549], ["Hf", 0.7504, 0.2332, 0.8186], ["O", 0.581, 0.4568, 0.036], ["O", 0.0221, 0.8373, 0.1281], ["Si", 0.9717, 0.7074, 0.0643], ["Hf", 0.0807, 0.9473, 0.5232], ["O", 0.4393, 0.0714, 0.435], ["O", 0.7514, 0.2842, 0.6381], ["N", 0.2632, 0.8975, 0.5151], ["O", 0.9248, 0.3651, 0.2072], ["N", 0.9495, 0.5654, 0.4367], ["Si", 0.3433, 0.7748, 0.9529], ["Hf", 0.0378, 0.1906, 0.3327], ["Hf", 0.5994, 0.9078, 0.0558], ["O", 0.4563, 0.8663, 0.9657], ["Hf", 0.2138, 0.9087, 0.1767], ["O", 0.1759, 0.4873, 0.2694], ["N", 0.4959, 0.8681, 0.5205], ["N", 0.998, 0.8107, 0.4047], ["O", 0.6836, 0.0966, 0.4639], ["Hf", 0.0636, 0.503, 0.5716], ["O", 0.5007, 0.2147, 0.6226], ["O", 0.7619, 0.2561, 0.0213], ["N", 0.5788, 0.2547, 0.8632], ["Si", 0.3836, 0.9255, 0.4295], ["Hf", 0.8345, 0.1274, 0.5407], ["O", 0.2505, 0.1869, 0.7156], ["O", 0.1056, 0.2576, 0.1716], ["O", 0.7844, 0.4229, 0.8367], ["O", 0.2197, 0.4076, 0.0267], ["Hf", 0.3122, 0.5444, 0.7218], ["O", 0.5803, 0.7883, 0.7173], ["O", 0.228, 0.7349, 0.2442], ["Hf", 0.6903, 0.7295, 0.3168], ["O", 0.3896, 0.6593, 0.6087], ["O", 0.5936, 0.5125, 0.6605], ["Hf", 0.5566, 0.6904, 0.5627], ["N", 0.0182, 0.0917, 0.6744], ["O", 0.3032, 0.1199, 0.9113], ["O", 0.871, 0.1157, 0.8879], ["O", 0.324, 0.2665, 0.3102], ["N", 0.3874, 0.9011, 0.2772], ["O", 0.7025, 0.8977, 0.9063], ["Hf", 0.9338, 0.9307, 0.2672], ["N", 0.5588, 0.0727, 0.1189], ["O", 0.1353, 0.5712, 0.7405], ["O", 0.0054, 0.6111, 0.1732], ["O", 0.8723, 0.9277, 0.5869], ["O", 0.725, 0.7124, 0.4953], ["Hf", 0.3857, 0.4692, 0.0281], ["Hf", 0.6021, 0.3545, 0.5676], ["Hf", 0.0734, 0.4429, 0.1272], ["Hf", 0.932, 0.2073, 0.0487], ["N", 0.6484, 0.6461, 0.8947], ["O", 0.9166, 0.1048, 0.1929], ["Hf", 0.2421, 0.2132, 0.0562], ["Hf", 0.4189, 0.178, 0.7889], ["O", 0.7661, 0.8792, 0.2577], ["Hf", 0.1179, 0.759, 0.8137], ["O", 0.0214, 0.3652, 0.6945], ["Hf", 0.8488, 0.4368, 0.3504], ["O", 0.725, 0.0676, 0.7011], ["O", 0.2522, 0.4068, 0.5992], ["O", 0.6904, 0.399, 0.4262], ["Hf", 0.1287, 0.2398, 0.608], ["O", 0.1091, 0.0092, 0.2733], ["O", 0.0542, 0.7894, 0.644], ["Hf", 0.684, 0.6138, 0.0726], ["O", 0.2993, 0.0747, 0.1516], ["N", 0.4131, 0.4595, 0.8455], ["O", 0.2263, 0.8472, 0.0007], ["O", 0.1891, 0.5919, 0.4745], ["O", 0.2203, 0.9201, 0.7547], ["O", 0.5244, 0.6636, 0.3747], ["O", 0.4106, 0.287, 0.058], ["Hf", 0.5921, 0.244, 0.0598], ["O", 0.9845, 0.3767, 0.972], ["O", 0.413, 0.5157, 0.2197], ["O", 0.1074, 0.3471, 0.4465], ["Hf", 0.1378, 0.0623, 0.8203], ["Hf", 0.5986, 0.4739, 0.8407], ["Hf", 0.3602, 0.8491, 0.6706], ["N", 0.0191, 0.6475, 0.9333], ["N", 0.5822, 0.7445, 0.1552], ["O", 0.4532, 0.0101, 0.7282], ["Si", 0.6835, 0.7726, 0.8189], ["O", 0.809, 0.7799, 0.747], ["O", 0.144, 0.1231, 0.4696], ["Hf", 0.8713, 0.9628, 0.7696]]}, "run_times": ["r²SCAN and HSE06 on the channel's crystal in our DFT code (8 atoms): 8 s on 16 vCPUs (Intel Xeon).", "melt, quench and vibrations of the glass with PET-MAD, 6 runs (107 atoms): 871 to 2,624 s each on 4 vCPUs (AMD EPYC, Intel Xeon).", "r²SCAN relaxation of the glass in our DFT code, 6 runs (107 atoms): 244 to 1,054 s each on 16 vCPUs (AMD EPYC, Intel Xeon).", "levels of the glass in our DFT code, once with HSE06 and twice with dielectric-dependent PBE0, 6 runs (107 atoms): 476 to 722 s each on 16 vCPUs (AMD EPYC, Intel Xeon).", "melt and quench of the insulator on the channel with PET-MAD, 10 runs (272 atoms): 1,197 to 1,606 s each on 16 vCPUs (AMD EPYC).", "r²SCAN relaxation of the stack in our DFT code, 10 runs (368 atoms): 251 to 639 s each on 16 vCPUs (Intel Xeon)."]}